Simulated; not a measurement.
{"formula": "CsPHS3", "space_group": "Cm", "property": "relaxed structure and formation energy", "method": {"name": "r²SCAN+rVV10", "program": "dft"}, "notes": ["A learned potential took the relaxation's first steps, and DFT finished it. No distortion of lower symmetry was looked for, except any that an order of spins or orbitals brings, so the crystal may be unstable against one.", "The hull is built from a list of measured and predicted phases of these elements, in the same method. Most of those were relaxed by a learned potential and then loosely by DFT, which in a few left the potential's cell as it was.", "A label such as Cs1 counts that element's sites, in the structure's order.", "The formation energy is relative to bcc Cs, black P (measured enthalpies usually start from red P or else from white P, which lies higher), H₂ molecules and orthorhombic S₈.", "Our list of phases has no other structure of this formula, so none was compared.", "The gap in r²SCAN+rVV10 is typically 20 to 30% too narrow, by our tests."], "structure": {"cell": {"a": 12.598, "b": 7.231, "c": 6.646, "beta": 99.43}, "sites": [["Cs", "2a", 0, 0, 0], ["Cs", "2a", 0.3778, 0, 0.4172], ["P", "2a", 0.6624, 0, 0.0434], ["P", "2a", 0.7043, 0, 0.3866], ["H", "4b", 0.1973, 0.2726, 0.7529], ["S", "2a", 0.5068, 0, 0.9403], ["S", "2a", 0.8647, 0, 0.4527], ["S", "4b", 0.1317, 0.2641, 0.4533], ["S", "4b", 0.2433, 0.2645, 0.9633]], "relaxed_in": "r²SCAN+rVV10", "before_relaxation": {"source": "a guess, made by putting other elements into another crystal's structure, and relaxing or resizing it with learned potentials", "space_group": "Cm", "cell": {"a": 12.819, "b": 7.357, "c": 6.902, "beta": 104.14}, "sites": [["Cs", "2a", 0, 0, 0], ["Cs", "2a", 0.3919, 0, 0.4002], ["P", "2a", 0.6622, 0, 0.0349], ["P", "2a", 0.7173, 0, 0.3715], ["H", "4b", 0.1986, 0.2848, 0.7492], ["S", "2a", 0.5047, 0, 0.9293], ["S", "2a", 0.8781, 0, 0.4417], ["S", "4b", 0.1483, 0.268, 0.4353], ["S", "4b", 0.2394, 0.2694, 0.9569]]}}, "values": {"formation_energy_eV_per_atom": -0.735, "energy_above_hull_meV_per_atom": 0, "cohesive_energy_eV_per_atom": 3.38, "band_gap_eV": 2.19, "gap_is_direct": true, "least_direct_gap_eV": 2.19, "density_g_per_cm3": 2.9, "volume_Å3_per_atom": 24.89, "magnetic_order": "none", "dimensions_of_bonding": 3, "is_polar": true, "nearest_neighbours_Å": {"H–S": 1.42, "P–S": 1.97, "Cs–S": 3.59}, "neighbours": {"Cs1 and Cs2": "10 S at 3.59 to 3.79 Å", "P1": "3 S (1 at 1.97 and 2 at 2.10 Å) and 1 P at 2.26 Å", "P2": "3 S (1 at 2.00 and 2 at 2.02 Å) and 1 P at 2.26 Å", "H": "1 S at 1.42 Å, facing 1 S at 2.03 Å (S–H···S 176°)", "S1 and S2": "1 P at 1.97 to 2.00 Å and 4 Cs at 3.59 to 3.79 Å", "S3": "1 P at 2.02 Å and 3 Cs (1 at 3.60, 1 at 3.68 and 1 at 3.72 Å)", "S4": "1 H at 1.42 Å, 1 P at 2.10 Å and 3 Cs (1 at 3.63, 1 at 3.66 and 1 at 3.74 Å)"}, "shortest_distances_of_other_pairs_Å": {"Cs–P": 4.14}, "lowest_mixture_of_other_formulas": [{"formula": "Cs2P2S6", "space_group": "Immm", "share_of_atoms": 0.595, "formation_energy_eV_per_atom": -0.851, "structure_is_from": "the Materials Project"}, {"formula": "H2S", "space_group": "Pbcm", "share_of_atoms": 0.143, "formation_energy_eV_per_atom": -0.175, "structure_is_from": "the Materials Project"}, {"formula": "Cs4P2S6", "space_group": "P2_1/c", "share_of_atoms": 0.143, "formation_energy_eV_per_atom": -1.159, "structure_is_by_analogy": true}, {"formula": "PH3S", "space_group": "R3m", "share_of_atoms": 0.119, "formation_energy_eV_per_atom": -0.132, "structure_is_from": "our own calculations"}], "energy_above_that_mixture_meV_per_atom": -23}, "notes_on_the_results": {"notes": ["No moments survive from a start with parallel spins.", "The band gap is direct, at Γ."], "on_the_method": {"known_error": "On compounds with a large volume per atom in our tests, it missed measured formation enthalpies by 0.06 eV per atom and volumes by 1.7% on average. Its competing phases and elements may have used any of our builds. Put on one zero, their energies agreed within 0.13 meV per atom in nine of ten, but about one magnetic run in fifty ended in another state."}}, "run_times": {"relaxation_and_ground_state": ["The learned potential PET-MAD, first guess at the structure, which DFT may not use (12 atoms): 10 s on 4 vCPUs (Intel Xeon).", "r²SCAN+rVV10 single point (12 atoms, 30 k-points, spin-polarised): 30 s on 4 vCPUs (Intel Xeon).", "r²SCAN+rVV10 single point (12 atoms, 135 k-points): 5 s on 16 vCPUs (AMD EPYC).", "r²SCAN+rVV10 relaxation (12 atoms, 30 k-points, 10 steps): 8 s on 16 vCPUs (AMD EPYC).", "r²SCAN+rVV10 single point with band energies (12 atoms, 32 k-points, bands at 83 k-points): 10 s on 16 vCPUs (Intel Xeon).", "r²SCAN+rVV10 single point with band energies (12 atoms, 32 k-points, bands at 5 k-points): 10 s on 4 vCPUs (Intel Xeon).", "Together these used 9.5 vCPU-minutes."]}}